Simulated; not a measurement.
{"formula": "Mn2RhSe4", "space_group": "Cm", "property": "magnetic moments under pressure", "method": {"name": "r²SCAN, from cells of slightly less and more volume with the shape and atoms relaxed, at 0 K", "program": "dft", "known_error": "In our tests of r²SCAN on three strongly magnetic metals, the net moment's fall with pressure was within 12% of the measured one in two of them, but three times too small in YFe₂, and in 29 crystals whose d ln m/d ln V was 1 or more, another meta-GGA found no magnetic order in half, and typically differed by a factor of two in the rest."}, "notes": ["The remaining notes are on the crystal's structure and ground state.", "Without a U, r²SCAN can turn an insulating sulfide or selenide with moments into a metal, as r²SCAN did GaV₄S₈ in our tests, though most such metals had no gap in HSE06 either.", "r²SCAN can give a metal moments that are too large, or that the real one lacks, and can choose the wrong order."], "caution": "The crystal's structure or ground state is in some doubt; see the notes after the results.", "structure": {"cell": {"a": 13.415, "b": 3.702, "c": 6.446, "beta": 118.46}, "sites": [["Mn", "2a", 0, 0, 0], ["Mn", "2a", 0.2555, 0, 0.2825], ["Rh", "2a", 0.5129, 0, 0.5495], ["Se", "2a", 0.1311, 0, 0.8099], ["Se", "2a", 0.3842, 0, 0.731], ["Se", "2a", 0.6193, 0, 0.3087], ["Se", "2a", 0.894, 0, 0.2593]], "relaxed_in": "r²SCAN", "starting_structure": "a calculated one from the Open Quantum Materials Database"}, "values": {"log_moment_slope_with_log_volume": 0.36, "hydrostatic_bulk_modulus_GPa": 58.1}, "ground_state": {"method": "r²SCAN", "program": "dft", "energy_above_hull_meV_per_atom": 67, "magnetic_order": "antiferromagnetic"}, "notes_on_the_results": {"notes": ["With 2% less and more volume (steps of 0.02 in ln V), and the shape and atoms relaxed, in the same magnetic order, the pressure changes by +1.21 and −1.11 GPa, which is a bulk modulus of 58.1 GPa. Each 1% of volume changes a by 0.49%, b by 0.21% and c by 0.30%, and the angles too.", "The integral of the spin density's size, which is 1.29 μB per atom, changes by −0.73% when squeezed and by +0.71% when stretched, so d ln m/d ln V is 0.36.", "The remaining notes are on the crystal's structure and ground state.", "In its magnetic order, a distortion strains the crystal by up to 0.5% and shifts atoms by up to 0.03 Å, which is averaged out in the structure that is given."]}, "run_times": {"this_property": ["r²SCAN relaxation in a fixed cell, 11 runs (14 atoms, 7×7×7 k-mesh, spin-polarised): from 92 s (5 steps) to 3.0 min (3 steps) on 16 vCPUs, summing to 22 min."]}}